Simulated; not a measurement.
{"formula": "PuHCl3", "space_group": "P-1", "property": "magnetic ordering temperature, exchange couplings and magnons", "method": {"name": "r²SCAN+rVV10 fit to collinear orders' energies, with a classical Monte Carlo", "program": "The DFT code and UppASD 6.0.2", "known_error": "Our tests had too few crystals with such spins to give its error."}, "notes": ["These values belong to the calculated collinear order, which may well not be the real one, and another order would have others.", "The couplings are from the energies of collinear orders, with the relaxed crystal held. 26 runs were made, in cells of up to 40 atoms. The k-meshes have 24 to 48 points.", "The Curie–Weiss temperature is much rougher than an ordering temperature, and can have the wrong sign where couplings compete.", "With the same couplings, quantum spins S would have mean-field and Curie–Weiss temperatures (S + 1)/S times as large as these classical ones.", "An element's sites are numbered as they come in the structure.", "The remaining notes are on the crystal's structure and ground state.", "A partly filled 5f shell has several states in r²SCAN, and a calculation can end in one that is up to 0.1 eV per atom above the lowest, with another gap and another ranking of the magnetic orders. An order of the 5f electrons can distort a crystal far more here than it really does: in our tests it strained a cubic one by 3.5%.", "r²SCAN puts the filled 5f levels of plutonium too high and the empty ones too low, so the real gap may be much wider than r²SCAN's, as it was by 1.5 to 2 eV in our tests of three dioxides.", "With spin–orbit coupling a gap in r²SCAN+rVV10 is usually too narrow, so it needn't be nearer the real one than the gap without.", "r²SCAN+rVV10 can choose the wrong magnetic order, or give one to a crystal that really has none."], "caution": "The crystal's structure or ground state is in some doubt; see the notes after the results.", "values": {"curie_temperature_K": null}, "structure": {"cell": {"a": 5.428, "b": 6.764, "c": 13.082, "alpha": 85.1, "beta": 86.17, "gamma": 76.21}, "sites": [["Pu", "2i", 0.1835, 0.2457, 0.4141], ["Pu", "2i", 0.3161, 0.2535, 0.0885], ["H", "2i", 0.0101, 0.5413, 0.1847], ["H", "2i", 0.0838, 0.5208, 0.8232], ["Cl", "2i", 0.0915, 0.0582, 0.2494], ["Cl", "2i", 0.1404, 0.378, 0.608], ["Cl", "2i", 0.2113, 0.6559, 0.9875], ["Cl", "2i", 0.2947, 0.8509, 0.5173], ["Cl", "2i", 0.3481, 0.1158, 0.8948], ["Cl", "2i", 0.462, 0.4032, 0.2579]], "relaxed_in": "r²SCAN+rVV10", "starting_structure": "a calculated one from the Alexandria database"}, "ground_state": {"method": "r²SCAN+rVV10", "program": "dft", "energy_above_hull_meV_per_atom": 56, "magnetic_order": "ferromagnetic", "kind_of_order_is_decided_in_this_method": false}, "notes_on_the_results": {"notes": ["Because of the f moments of Pu, none of the figures below is given as a value.", "They are fitted to E = −Σ J e·e over pairs of unit vectors, so a positive J favours parallel spins. There are 16 couplings, out to 7.5 Å, which take in those of longer bonds. Of the couplings, 5 are too small to tell from none, and taken as none. The fit has no separate term for one bond within that reach, at 7.25 Å, so its coupling is either missing or taken in by others. The fit misses the energies by 0.05 meV per spin, where those energies span 3.7 meV per spin. So large a misfit could hide weak couplings that matter, so the results are rough. The spins are Pu2 5.0 and Pu1 5.0 μB, by the orders' net moments. Spin–orbit coupling is left out, and the functional describes the f moments of Pu badly, so what follows may be far from the truth.", "The chief couplings in meV, each with the first atom's number of such neighbours: Pu2–Pu1 +2.37 (1 at 4.27 Å), +0.10 (1 at 6.54 Å), +0.07 (1 at 7.44 Å); Pu1–Pu1 +0.35 (1 at 4.28 Å), −0.40 (1 at 4.62 Å), +0.31 (1 at 4.71 Å), +0.37 (2 at 5.43 Å); Pu2–Pu2 +0.76 (1 at 4.31 Å), −0.26 (1 at 4.66 Å), +0.44 (2 at 5.43 Å), +0.12 (1 at 6.08 Å).", "All of one atom's couplings add up to: Pu2 +4.05, Pu1 +3.55 meV.", "Cooled in UppASD, the model ends in a spiral with a period of about 14 Å, 0.10 meV per spin below this order. That gain is 5.1% of the cooled state's energy. In that state the Pu1–Pu1 pairs at 4.62 Å that are parallel in this order have a mean cosine of −0.76, and the Pu1–Pu1 pairs at 4.71 Å that are parallel in this order have a mean cosine of −0.64.", "In a classical Monte Carlo (UppASD) the cooled state orders at 5.8 K, against 16 K in mean field. That state isn't the collinear order that was calculated. The Curie–Weiss temperature is +15 K for these classical spins.", "The remaining notes are on the crystal's structure and ground state.", "The crystal's relaxation moved far from the starting structure.", "The crystal's relaxation began in space group P2/c with 20 atoms in the primitive cell, and didn't keep that symmetry.", "The ground state's moments on plutonium are the spins alone, without the orbital moments that spin–orbit coupling brings. The real moments on plutonium, and their order, may be quite different, or they may vanish.", "The magnetic order is undecided, since an order that lay near or below parallel spins in rougher runs has no final run on this structure."]}, "run_times": {"this_property": ["r²SCAN+rVV10 single point, 26 runs (spin-polarised): from 3.5 min to 42 min (both of those: 40 atoms, 24 k-points) on 16 vCPUs, summing to 6.1 h.", "UppASD, classical Heisenberg Monte Carlo temperature scan with the model's ground state (4 spins and 16 couplings per cell, supercells of some thousands of spins): 1.7 min on 16 vCPUs (AMD EPYC).", "Together these used 98 vCPU-hours."]}}